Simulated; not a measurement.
{"formula": "Bi3Mn2O7", "space_group": "Cm", "property": "Bader charges", "method": {"name": "r²SCAN+U (U = 1.7 eV on Mn), with Bader's analysis of the density", "program": "our DFT code", "known_error": "In our tests on over 100 crystals, our DFT code's and VASP's mean charges of an element differed by 0.01 e in the median, and by about 0.3 e at most, in perchlorates, where our DFT code's match a calculation with all the electrons."}, "notes": ["Sites are numbered by element in the order of the structure's list, and are given only where an element's atoms differ by 0.05 e or more.", "A Bader charge is not an oxidation state: in a salt it's usually smaller, and in an alloy it also counts how the atoms share the space.", "Our own script averages the atoms' charges, and gives any maximum of the density on a bond between two like atoms of a non-metal or metalloid to those atoms.", "The values leave out spin–orbit coupling.", "The remaining notes are on the crystal's structure and ground state.", "In our tests on oxides, the gap in r²SCAN with a U missed measured ones by 0.5 eV on average, and was about as often too wide as too narrow.", "r²SCAN+U can choose the wrong magnetic order, or give one to a crystal that really has none."], "caution": "The crystal's structure or ground state is in some doubt; see the notes after the results.", "structure": {"cell": {"a": 5.565, "b": 21.711, "c": 5.661, "beta": 88.67}, "sites": [["Bi", "2a", 0, 0, 0], ["Bi", "2a", 0.4276, 0, 0.4891], ["Bi", "4b", 0.4421, 0.1817, 0.5949], ["Bi", "4b", 0.4886, 0.3192, 0.0051], ["Mn", "4b", 0.4529, 0.4041, 0.542], ["Mn", "4b", 0.4749, 0.0977, 0.0751], ["O", "2a", 0.3764, 0, 0.1153], ["O", "2a", 1.0434, 0, 0.5953], ["O", "4b", 0.2576, 0.4137, 0.2479], ["O", "4b", 0.1621, 0.3875, 0.7845], ["O", "4b", 0.1707, 0.0948, 0.8973], ["O", "4b", 0.2989, 0.1, 0.3864], ["O", "4b", 0.3755, 0.2058, -0.0231], ["O", "4b", 0.5374, 0.3062, 0.6272]], "relaxed_in": "r²SCAN+U (U = 1.7 eV on Mn)", "starting_structure": "a calculated one from the Materials Project"}, "values": {"mean_charges_e": {"Bi": 1.87, "Mn": 1.66, "O": -1.28}, "charges_of_unlike_sites_e": {"Bi1": 1.93, "Bi2": 1.88, "Bi3": 1.84, "Bi4": 1.86, "Mn1": 1.56, "Mn2": 1.76}, "mean_basin_volumes_Å3": {"Bi": 20.3, "Mn": 9.1, "O": 13.1}}, "ground_state": {"method": "r²SCAN+U", "program": "our DFT code", "energy_above_hull_meV_per_atom": 61, "magnetic_order": "antiferromagnetic"}, "notes_on_the_results": {"notes": ["The remaining notes are on the crystal's structure and ground state.", "The crystal's relaxation moved far from the starting structure."]}, "run_times": {"this_property": ["Our DFT code, r²SCAN+U single point with Bader charges (24 atoms, 135 k-points, spin-polarised): 1.9 min on 16 vCPUs (AMD EPYC)."]}}